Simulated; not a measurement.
{"formula": "Na3Nd2YS6", "space_group": "C2/m", "property": "band gap", "method": {"name": "HSE06, without phonons or spin–orbit coupling", "program": "our DFT code", "known_error": "In our tests on six semiconductors with 4f electrons in the core, HSE06's gap was narrower than the measured one, mostly an edge of absorption, by 0.35 eV on average and by up to 0.6."}, "notes": ["Real 4f levels can lie within the gap, and absorb light below it.", "Coordinates of k are in the reciprocal axes of the conventional cell.", "The remaining notes are on the crystal's structure and ground state.", "Nd is calculated as trivalent, with its 4f electrons held in the core, so their moment and levels are left out. Its PAW file is pslibrary's, regenerated with an added f projector that was set by agreement with VASP."], "values": {"band_gap_eV": 3.14, "gap_type": "indirect", "valence_top_at": "Γ", "conduction_bottom_at": "zone-boundary point k = (0, 1, 0)", "least_direct_gap_eV": 3.41, "least_direct_gap_at": "zone-boundary point k = (0.5, 0.5, −0.5)"}, "structure": {"cell": {"a": 7.059, "b": 12.226, "c": 7.045, "beta": 109.53}, "sites": [["Na", "2a", 0, 0, 0], ["Na", "4g", 0, 0.3336, 0], ["Nd", "4h", 0, 0.1666, 0.5], ["Y", "2d", 0, 0.5, 0.5], ["S", "4i", 0.2526, 0, 0.7321], ["S", "8j", 0.2403, 0.3375, 0.7334]], "relaxed_in": "r²SCAN", "starting_structure": "a calculated one from the Alexandria database"}, "ground_state": {"method": "r²SCAN", "program": "our DFT code", "energy_above_hull_meV_per_atom": 4, "band_gap_eV": 2.6, "magnetic_order_without_4f_moments": "none"}, "run_times": {"this_property": ["Our DFT code, HSE06 single point with band energies (12 atoms, 36 k-points, bands at 3 k-points): 86 s on 16 vCPUs (Intel Xeon)."]}}